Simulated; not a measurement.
{"formula": "BaHgSe2", "space_group": "Pmc2_1", "property": "an insulator's gap by self-consistent GW, the same whatever the starting functional", "method": {"name": "QSGW, starting from the crystal as relaxed in r²SCAN+rVV10", "program": "VASP 6.6.1; our DFT code", "as_run": ["QSGW, by VASP on top of our DFT code's G₀W₀, on the structure that r²SCAN+rVV10 relaxed in our DFT code, without spin–orbit coupling or phonons. Starting from HSE06, the levels and orbitals are iterated in both G and the screening."], "by_quantity": ["band gap, least direct gap: QSGW"], "in_general": "Quasiparticle self-consistent GW iterates the levels and orbitals until they reproduce themselves, so it doesn't depend on the starting functional. Its screening lacks the attraction between electrons and holes and is too weak, so its gaps were 0.55 eV wider than measured ones on average over 154 crystals (Großmann and colleagues, 2025). Spin–orbit coupling and phonons, which both narrow gaps, are left out. Our DFT code calculates the first step and VASP the further cycles. Our own scripts extrapolate the first step in plane waves and k-points, add the cycles' change, corrected for their coarse mesh, and interpolate onto denser bands."}, "notes": ["QSGW, by VASP on top of our DFT code's G₀W₀, on the structure that r²SCAN+rVV10 relaxed in our DFT code, without spin–orbit coupling or phonons. Starting from HSE06, the levels and orbitals are iterated in both G and the screening."], "values": {"band_gap_by_QSGW_in_eV": 2.15, "least_direct_gap_by_QSGW_in_eV": 2.2}, "structure": {"cell": {"a": 4.374, "b": 14.906, "c": 7.608}, "sites": [["Ba", "2a", 0, 0.1012, 0], ["Ba", "2a", 0, 0.3916, 0.3201], ["Hg", "2b", 0.5, 0.1433, 0.5066], ["Hg", "2b", 0.5, 0.3515, 0.8395], ["Se", "2a", 0, 0.2263, 0.621], ["Se", "2b", 0.5, 0.0164, 0.2755], ["Se", "2b", 0.5, 0.2603, 0.1116], ["Se", "2b", 0.5, 0.4701, 0.6113]], "relaxed_in": "r²SCAN+rVV10", "starting_structure": "a measured one from the Crystallography Open Database"}, "notes_on_the_results": {"notes": ["Band gap by QSGW: 2.15 eV, indirect, from Γ to the zone-boundary point k = (0, 0.5, 0). At their nearest, the two edges' k-points lie 0.21 Å⁻¹ apart. The least direct gap is 2.20 eV, at the zone-boundary point k = (0, 0.5, 0). Here k is in the reciprocal axes of the conventional cell.", "Between the two edge states HSE06 gives a gap of 1.55 eV, one step of GW from it gives 2.02 and QSGW gives 2.15.", "Spin–orbit coupling narrows r²SCAN's gap by 0.08 eV, which isn't included."], "on_the_method": {"caveats": ["The numerical error is about ±0.23 eV, its largest part from the last cycles' scatter."], "uncertainty_of_the_calculation": {"band gap": "0.23 eV"}}}, "run_times": {"this_calculation": ["Our DFT code, G₀W₀@HSE06 quasiparticle energies with their ground state (16 atoms, 6 k-points, 1,251 bands, 100 eV screening cutoff): 65 s on 16 vCPUs (AMD EPYC).", "Our DFT code, G₀W₀@HSE06 quasiparticle energies with their ground state (16 atoms, 18 k-points, 1,251 bands, 100 eV screening cutoff): 74 s on 60 vCPUs (AMD EPYC).", "Our DFT code, G₀W₀@r²SCAN quasiparticle energies with their ground state, 2 runs (16 atoms, 2 k-points): 33 s (1,251 bands, 100 eV screening cutoff) and 71 s (1,336 bands, 105 eV screening cutoff) on 4 vCPUs.", "Our DFT code, G₀W₀@r²SCAN quasiparticle energies with their ground state (16 atoms, 2 k-points, 2,512 bands, 165 eV screening cutoff): 62 s on 16 vCPUs (Intel Xeon).", "Our DFT code, G₀W₀@r²SCAN quasiparticle energies with their ground state (16 atoms, 2 k-points, 4,847 bands, 260 eV screening cutoff): 55 s on 60 vCPUs (AMD EPYC).", "Our DFT code, r²SCAN+rVV10 single point with band energies, 2 runs (16 atoms, 24 k-points): 14 s (bands at 1 k-point) and 18 s (bands at 7 k-points) on 4 vCPUs (AMD EPYC).", "Our DFT code, r²SCAN single point, 2 runs (16 atoms): 19 s (24 k-points) and 53 s (80 k-points) on 4 vCPUs (AMD EPYC).", "Our DFT code, r²SCAN single point with band energies (16 atoms, 24 k-points, bands at 44 k-points): 22 s on 16 vCPUs (Intel Xeon).", "Our DFT code, r²SCAN single point with band energies, 3 runs (16 atoms, 24 k-points): from 17 s (bands at 2 k-points) to 26 s (bands at 8 k-points) on 4 vCPUs (AMD EPYC), summing to 65 s.", "Our DFT code, r²SCAN+SOC single point with band energies (16 atoms, 24 k-points, with a search for the band edges over many further k-points): 49 s on 16 vCPUs (Intel Xeon)."]}}